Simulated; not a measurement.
{"formula": "SrLaGaO4", "space_group": "I4mm", "property": "point defect", "of": {"defect": "Sr vacancy"}, "method": {"name": "HSE06 supercell at one k-point, with the atoms held where r²SCAN left them after a search in PBEsol, and corrected for its size", "program": "VASP 6.6.1, with our DFT code for the band gap and the permittivities, and pydefect 0.10.1 for the correction", "known_error": "This sort of defect wasn't checked systematically, but donors' levels deeper than 0.1 eV were 0.3 eV from measured ones on average, and anion vacancies' 0.5 eV; it binds localised holes less deeply than our study in r²SCAN, by up to 2 eV in the widest gaps."}, "notes": ["Charges from +2 to −2 were calculated, in a supercell of 63 atoms whose images lie 10.3 Å apart. There, at one mean-value k-point, away from Γ, VASP relaxed 30 defect structures with PBEsol, and then, with r²SCAN, the best at each charge that the defect held. A relaxation stops, often at its first step in the second functional, once it is predicted to gain under 4 meV more in the first or 8 meV in the second, and that gain is counted. One that runs out of steps may have up to 50 meV left. The size correction (after Kumagai and Oba) uses a static permittivity of 21 to 29 by axis.", "At a charge of 0 or above, the vacancy's holes can bond the anions around it in many ways. So further starting structures brought those anions together, or moved one towards the empty site. The most promising new structures, if any, were also relaxed in r²SCAN, and count where it finds them clearly lower. A still lower one isn't ruled out. Much of the conduction-band bottom lies on La, whose 4f levels r²SCAN misplaces, so the defect's levels are less sure than usual.", "Only the nearest neighbours are listed, so longer bonds may be left out.", "The remaining notes are on the crystal's structure and ground state.", "The gap in r²SCAN is typically 20 to 30% too narrow, by our tests."], "caution": "Some of these results are doubtful; see the notes after them.", "values": {"host_band_gap_eV": 4.79, "stable_charges": [1, 0, -2], "further_charges_may_be_stable": true, "transition_levels": [{"charges": "+1/0", "above_valence_band_eV": 1.13, "below_conduction_band_eV": 3.65}, {"charges": "0/-2", "above_valence_band_eV": 1.34, "below_conduction_band_eV": 3.44}]}, "structure": {"cell": {"a": 3.849, "c": 12.575}, "sites": [["Sr", "2a", 0, 0, 0], ["La", "2a", 0, 0, 0.2836], ["Ga", "2a", 0, 0, 0.6353], ["O", "2a", 0, 0, 0.4739], ["O", "2a", 0, 0, 0.8068], ["O", "4b", 0, 0.5, 0.147]], "relaxed_in": "r²SCAN", "starting_structure": "a calculated one from the Materials Project"}, "ground_state": {"method": "r²SCAN", "program": "our DFT code", "energy_above_hull_meV_per_atom": 0, "magnetic_order": "none"}, "notes_on_the_results": {"notes": ["VASP then ran HSE06 on four of the defect's structures and on the perfect cell, with the atoms held. Those are the states that were stable in r²SCAN or might become so, and the hybrid hasn't tested any other charge. The valence-band top is the perfect cell's highest level, moved by r²SCAN's step from its k-point to the true top, and the gap of 4.8 eV is HSE06's by our DFT code.", "As the Fermi level rises through the gap, the defect's charge goes from +1 to 0, then −2. (+1/0) lies 1.13 eV above the valence-band top and 3.65 eV below the conduction-band bottom. (0/−2) lies 1.34 eV above the valence-band top and 3.44 eV below the conduction-band bottom. It takes more than one electron at once, but there the charge −1 lies 0.04 eV higher, so near that a negative U isn't shown.", "Counting from the valence-band top, the study from r²SCAN's energies, in the same gap, has (+1/−1) unsettled at 1.07 eV; (−1/−2) at 1.41 eV. That study's energy at a charge of −1 isn't plain r²SCAN's, whose self-interaction tends to spread a carrier. The trapped hole's energy is taken from its orbital, as calculated in the same structure without that carrier.", "At a charge of −2, its 9 nearest O (at first 2.43 to 2.74 Å away) move by up to 0.2 Å outwards. At a charge of 0, one O atom nearby moves 2.1 Å, and then has 1 O at 1.50 Å. At a charge of +1, with one unpaired electron and 93% of the atoms' spin on two O, one O atom nearby moves 2.1 Å, and then has 1 O at 1.36 Å.", "At a charge of +1, HSE06 leaves a force of 1.4 eV/Å, net of any in the perfect cell, on an atom, so that state might gain up to some tenths of an eV by relaxing. With self-interaction taken out, the study in r²SCAN traps a hole 1.41 eV from the valence-band top, at a charge of −1. Methods can differ by half an eV or more on such a carrier, even on one structure.", "The study in r²SCAN has these doubts, which the hybrid hasn't tested. With the Fermi level at the valence-band top, La on Sr's site and a distant vacancy of La together cost 0.5 eV less, so there this vacancy may turn into such a pair.", "HSE06 often makes so wide a gap too narrow, by a few tenths of an eV or, in the widest, by over 2 eV, so levels may lie further from one edge or both than is given, and one just inside the true gap may be missed."]}, "run_times": {"this_property": ["Our DFT code, r²SCAN single point (7 atoms, 100 k-points): 5 s on 4 vCPUs (Intel Xeon).", "Our DFT code, HSE06 single point with band energies (7 atoms, 75 k-points, bands at 4 k-points): 23 s on 16 vCPUs (Intel Xeon).", "Our DFT code, r²SCAN single point with band energies (7 atoms, 243 k-points, bands at 4 k-points): 5 s on 4 vCPUs (Intel Xeon).", "Our DFT code, r²SCAN DFPT Γ-point phonons, permittivity and Born charges with their ground state (7 atoms, 100 k-points, further k-points of its own for the field's response): 29 s on 4 vCPUs (AMD EPYC).", "pydefect, finite-size charge corrections, 34 runs: 2 to 5 s each on 4 vCPUs, summing to 94 s.", "Its runs, timed or not, include those on the perfect crystal, and the semilocal search for the defect's structures."]}}